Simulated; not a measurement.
{"formula": "YZr5Si5O20(PO4)", "space_group": "C222", "property": "orbital make-up of the electronic states", "method": {"name": "r²SCAN, with Löwdin's projections of the states", "program": "our DFT code", "known_error": "In our tests on 61 crystals, our DFT code and VASP agreed within 0.05 eV on a centre and 1 point on a share nine times in ten, but another choice of orbitals often changes a share by 10 to 60% of itself, and typically moves a centre by 0.1 eV, or by 0.3 for an early metal's d and 0.7 for a metal's p."}, "notes": ["Our DFT code projects the states on free atoms' orbitals, made orthogonal by Löwdin's method, and our own script averages over energy, so counts and shares are approximate.", "A shell's centre is the mean energy of the middle 80% of its filled states, over all its element's atoms, and its marks are the means around their 10% and 90% points. Its count includes its share of the bonds, so a formally empty shell has one too.", "What a shell has below the lowest energy that is counted, as in the 2s bands of N, O and F, is left out, so its count can be short.", "Energies are from the valence-band top, and states are counted down to −12 eV. A shell may have gaps between its marks, so its centre is a mean and needn't be a level. Weight in a distant band can pull a mark far out, and the centre too.", "The shares of the highest filled and the lowest empty state are means over any states that are degenerate with them. Those within 0.3 eV can differ, since a flatter band nearby can outweigh that state.", "The rest of the states lies in shells that aren't named, such as most elements' outer s, or in no orbital, as between the atoms. Most metals' empty p shells aren't projected on, so their neighbours' counts and shares take in part of that weight.", "The d shell of Y is wide enough to take in part of the neighbours' states, so its weight in the filled states can be too high.", "The remaining notes are on the crystal's structure and ground state.", "The gap in r²SCAN is typically 20 to 30% too narrow, by our tests."], "values": {"filled_shells": {"Y 4d": {"electrons_per_atom": 1.2, "centre_eV": -3.1, "lower_mark_eV": -5.9, "upper_mark_eV": -1.1}, "Zr 4d": {"electrons_per_atom": 1.7, "centre_eV": -3.52, "lower_mark_eV": -6.0, "upper_mark_eV": -1.4}, "Si 3p": {"electrons_per_atom": 0.8, "centre_eV": -4.13, "lower_mark_eV": -5.3, "upper_mark_eV": -2.1}, "P 3p": {"electrons_per_atom": 1.0, "centre_eV": -5.56, "lower_mark_eV": -6.4, "upper_mark_eV": -3.1}, "O 2p": {"electrons_per_atom": 5.0, "centre_eV": -2.63, "lower_mark_eV": -5.5, "upper_mark_eV": -0.7}}, "shares_within_0.3_eV_of_the_valence_band_top_percent": {"O 2p": 98, "Zr 4d": 1, "the rest": 1}, "shares_within_0.3_eV_of_the_conduction_band_bottom_percent": {"Zr 4d": 83, "O 2p": 10, "P 3p": 3, "Y 4d": 1, "the rest": 3}, "shares_of_the_highest_filled_state_percent": {"O 2p": 99, "the rest": 1}, "shares_of_the_lowest_empty_state_percent": {"Zr 4d": 84, "O 2p": 8, "P 3p": 3, "the rest": 4}}, "structure": {"cell": {"a": 5.97, "b": 9.443, "c": 28.424}, "sites": [["Y", "4k", 0.25, 0.25, 0.5861], ["Zr", "2a", 0, 0, 0], ["Zr", "2c", 0.5, 0, 0.5], ["Zr", "4i", 0, 0, 0.3281], ["Zr", "4j", 0, 0.5, 0.1643], ["Zr", "4k", 0.25, 0.25, 0.2461], ["Zr", "4k", 0.25, 0.25, 0.9179], ["Si", "2b", 0, 0.5, 0], ["Si", "2d", 0, 0, 0.5], ["Si", "4i", 0, 0, 0.164], ["Si", "4j", 0, 0.5, 0.3279], ["Si", "4k", 0.25, 0.25, 0.0821], ["Si", "4k", 0.25, 0.25, 0.7533], ["P", "4k", 0.25, 0.25, 0.4145], ["O", "8l", 0.0703, 0.1577, 0.7231], ["O", "8l", 0.0707, 0.1583, 0.0518], ["O", "8l", 0.0707, 0.3417, 0.1124], ["O", "8l", 0.0715, 0.3415, 0.7838], ["O", "8l", 0.0909, 0.3405, 0.4448], ["O", "8l", 0.0921, 0.1597, 0.3841], ["O", "8l", 0.1783, 0.4061, 0.2976], ["O", "8l", 0.1792, 0.0916, 0.1943], ["O", "8l", 0.1795, 0.0917, 0.8662], ["O", "8l", 0.1793, 0.4083, 0.9697], ["O", "8l", 0.186, 0.0892, 0.5298], ["O", "8l", 0.1864, 0.4131, 0.6425]], "relaxed_in": "r²SCAN", "starting_structure": "a calculated one from the Materials Project"}, "ground_state": {"method": "r²SCAN", "program": "our DFT code", "energy_above_hull_meV_per_atom": 18, "magnetic_order": "none"}, "run_times": {"this_property": ["Our DFT code, r²SCAN single point with density of states (72 atoms, 75 k-points, 363-point k-mesh for the density of states): 9.7 min on 16 vCPUs (AMD EPYC)."]}}